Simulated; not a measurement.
{"formula": "Li6BeZrF12", "space_group": "I4_1/amd", "property": "infrared spectrum", "method": {"name": "r²SCAN, from the harmonic vibrations at Γ and the Born charges", "program": "dft", "known_error": "In our tests of r²SCAN on 200 measured infrared and Raman lines of 41 crystals, half of the frequencies were within 1.6% and nine in ten within 7%, soft ones worst, but no intensity was compared with a measurement."}, "notes": ["By symmetry, the optical modes are 8A1g + 10B1g + 5B2g + 16Eg, seen in Raman spectra alone; 10A2u + 15Eu, seen in infrared spectra alone; and 4A1u + 5A2g + 4B1u + 9B2u, seen in neither.", "Only a few kinds of bond are examined in naming a mode's motion, so it may also stretch others.", "The lines are at their harmonic, transverse frequencies, and a negative one is imaginary. Stability away from Γ wasn't calculated. Intensities are areas, averaged over directions and for a mole of the formula as it's written. A relative one has the largest as 100, and is null where symmetry forbids the line. Brackets give the direction of the field that is absorbed. Only the main shares of the kinetic energy are given.", "The remaining notes are on the crystal's structure and ground state.", "The gap of a halide in r²SCAN is typically 25 to 35% too narrow, by our tests."], "caution": "Some of these results are doubtful; see the notes after them.", "values": {"infrared_active_lines": 25, "strongest_line_cm-1": null, "as_calculated_for_the_unstable_structure": {"strongest_line_cm-1": 435, "its_intensity_km_per_mol": 1047, "total_intensity_km_per_mol": 6921, "highest_polar_longitudinal_frequency_cm-1": 836, "lines": [{"frequency_cm-1": -88, "symmetry": "A1u", "relative_intensity": null, "raman_active": false, "kinetic_energy": "Li 69%, F 31%"}, {"frequency_cm-1": -86, "symmetry": "B1u", "relative_intensity": null, "raman_active": false, "kinetic_energy": "Li 68%, F 32%"}, {"frequency_cm-1": -45, "symmetry": "B2g", "relative_intensity": null, "raman_active": true, "kinetic_energy": "F 59%, Li 41%"}, {"frequency_cm-1": -34, "symmetry": "A2g", "relative_intensity": null, "raman_active": false, "kinetic_energy": "F 52%, Li 48%"}, {"frequency_cm-1": 33, "symmetry": "Eu (⊥ c)", "relative_intensity": 91, "raman_active": false, "kinetic_energy": "Li 68%, F 32%"}, {"frequency_cm-1": 62, "symmetry": "Eg", "relative_intensity": null, "raman_active": true, "kinetic_energy": "F 60%, Li 24%, Zr 16%"}, {"frequency_cm-1": 116, "symmetry": "Eg", "relative_intensity": null, "raman_active": true, "kinetic_energy": "Li 42%, Zr 30%, F 28%"}, {"frequency_cm-1": 121, "symmetry": "A2u (∥ c)", "relative_intensity": 0, "raman_active": false, "kinetic_energy": "F 76%", "motion": "shifts BeF₄ groups"}, {"frequency_cm-1": 123, "symmetry": "Eu (⊥ c)", "relative_intensity": 5, "raman_active": false, "kinetic_energy": "Li 58%, F 29%"}, {"frequency_cm-1": 123, "symmetry": "Eg", "relative_intensity": null, "raman_active": true, "kinetic_energy": "F 72%, Li 25%"}, {"frequency_cm-1": 130, "symmetry": "Eu (⊥ c)", "relative_intensity": 2, "raman_active": false, "kinetic_energy": "F 74%, Li 17%"}, {"frequency_cm-1": 137, "symmetry": "B1g", "relative_intensity": null, "raman_active": true, "kinetic_energy": "Zr 56%, F 39%"}, {"frequency_cm-1": 149, "symmetry": "B2u", "relative_intensity": null, "raman_active": false, "kinetic_energy": "F 93%"}, {"frequency_cm-1": 149, "symmetry": "B2g", "relative_intensity": null, "raman_active": true, "kinetic_energy": "Li 60%, F 40%"}, {"frequency_cm-1": 152, "symmetry": "A1g", "relative_intensity": null, "raman_active": true, "kinetic_energy": "F 97%"}, {"frequency_cm-1": 155, "symmetry": "A2g", "relative_intensity": null, "raman_active": false, "kinetic_energy": "F 73%, Li 27%"}, {"frequency_cm-1": 162, "symmetry": "Eg", "relative_intensity": null, "raman_active": true, "kinetic_energy": "F 84%"}, {"frequency_cm-1": 162, "symmetry": "Eu (⊥ c)", "relative_intensity": 0, "raman_active": false, "kinetic_energy": "F 76%, Li 23%"}, {"frequency_cm-1": 166, "symmetry": "B1u", "relative_intensity": null, "raman_active": false, "kinetic_energy": "F 98%", "motion": "turns BeF₄ groups"}, {"frequency_cm-1": 167, "symmetry": "A2g", "relative_intensity": null, "raman_active": false, "kinetic_energy": "F 74%, Li 26%", "motion": "turns BeF₄ groups"}, {"frequency_cm-1": 176, "symmetry": "B1g", "relative_intensity": null, "raman_active": true, "kinetic_energy": "F 87%", "motion": "shifts BeF₄ groups"}, {"frequency_cm-1": 176, "symmetry": "Eu (⊥ c)", "relative_intensity": 4, "raman_active": false, "kinetic_energy": "F 58%, Li 26%"}, {"frequency_cm-1": 181, "symmetry": "B1u", "relative_intensity": null, "raman_active": false, "kinetic_energy": "F 71%, Li 29%"}, {"frequency_cm-1": 182, "symmetry": "A1u", "relative_intensity": null, "raman_active": false, "kinetic_energy": "F 72%, Li 28%"}, {"frequency_cm-1": 189, "symmetry": "Eg", "relative_intensity": null, "raman_active": true, "kinetic_energy": "F 81%", "motion": "turns BeF₄ groups"}, {"frequency_cm-1": 198, "symmetry": "B1g", "relative_intensity": null, "raman_active": true, "kinetic_energy": "Li 52%, F 48%"}, {"frequency_cm-1": 205, "symmetry": "Eg", "relative_intensity": null, "raman_active": true, "kinetic_energy": "Li 52%, F 48%"}, {"frequency_cm-1": 208, "symmetry": "A2u (∥ c)", "relative_intensity": 96, "raman_active": false, "kinetic_energy": "Li 78%, F 22%"}, {"frequency_cm-1": 228, "symmetry": "Eg", "relative_intensity": null, "raman_active": true, "kinetic_energy": "Li 48%, F 43%"}, {"frequency_cm-1": 232, "symmetry": "A1g", "relative_intensity": null, "raman_active": true, "kinetic_energy": "Li 60%, F 40%"}, {"frequency_cm-1": 235, "symmetry": "Eu (⊥ c)", "relative_intensity": 2, "raman_active": false, "kinetic_energy": "F 85%"}, {"frequency_cm-1": 237, "symmetry": "B2u", "relative_intensity": null, "raman_active": false, "kinetic_energy": "F 82%, Li 18%"}, {"frequency_cm-1": 242, "symmetry": "A2u (∥ c)", "relative_intensity": 1, "raman_active": false, "kinetic_energy": "F 93%"}, {"frequency_cm-1": 244, "symmetry": "Eu (⊥ c)", "relative_intensity": 19, "raman_active": false, "kinetic_energy": "Li 62%, F 33%"}, {"frequency_cm-1": 253, "symmetry": "B2g", "relative_intensity": null, "raman_active": true, "kinetic_energy": "F 96%", "motion": "bends BeF₄ groups"}, {"frequency_cm-1": 259, "symmetry": "B1g", "relative_intensity": null, "raman_active": true, "kinetic_energy": "F 66%, Li 25%"}, {"frequency_cm-1": 264, "symmetry": "A1u", "relative_intensity": null, "raman_active": false, "kinetic_energy": "F 98%", "motion": "bends BeF₄ groups"}, {"frequency_cm-1": 265, "symmetry": "A2u (∥ c)", "relative_intensity": 7, "raman_active": false, "kinetic_energy": "Zr 41%, F 31%, Li 28%"}, {"frequency_cm-1": 273, "symmetry": "A1g", "relative_intensity": null, "raman_active": true, "kinetic_energy": "F 94%", "motion": "bends BeF₄ groups"}, {"frequency_cm-1": 286, "symmetry": "Eg", "relative_intensity": null, "raman_active": true, "kinetic_energy": "F 49%, Li 47%"}, {"frequency_cm-1": 290, "symmetry": "B2u", "relative_intensity": null, "raman_active": false, "kinetic_energy": "Li 68%, F 32%"}, {"frequency_cm-1": 294, "symmetry": "Eu (⊥ c)", "relative_intensity": 28, "raman_active": false, "kinetic_energy": "F 87%"}, {"frequency_cm-1": 300, "symmetry": "A1g", "relative_intensity": null, "raman_active": true, "kinetic_energy": "Li 61%, F 39%"}, {"frequency_cm-1": 303, "symmetry": "B2u", "relative_intensity": null, "raman_active": false, "kinetic_energy": "F 89%"}, {"frequency_cm-1": 307, "symmetry": "A2g", "relative_intensity": null, "raman_active": false, "kinetic_energy": "F 77%, Li 23%"}, {"frequency_cm-1": 318, "symmetry": "Eg", "relative_intensity": null, "raman_active": true, "kinetic_energy": "F 57%, Li 38%"}, {"frequency_cm-1": 323, "symmetry": "B1g", "relative_intensity": null, "raman_active": true, "kinetic_energy": "F 45%, Li 43%"}, {"frequency_cm-1": 336, "symmetry": "Eu (⊥ c)", "relative_intensity": 47, "raman_active": false, "kinetic_energy": "F 50%, Li 45%"}, {"frequency_cm-1": 343, "symmetry": "B2g", "relative_intensity": null, "raman_active": true, "kinetic_energy": "F 80%, Li 20%"}, {"frequency_cm-1": 354, "symmetry": "Eg", "relative_intensity": null, "raman_active": true, "kinetic_energy": "F 80%, Li 17%"}, {"frequency_cm-1": 375, "symmetry": "Eu (⊥ c)", "relative_intensity": 11, "raman_active": false, "kinetic_energy": "F 82%", "motion": "bends BeF₄ groups"}, {"frequency_cm-1": 379, "symmetry": "Eu (⊥ c)", "relative_intensity": 11, "raman_active": false, "kinetic_energy": "F 93%"}, {"frequency_cm-1": 380, "symmetry": "A2u (∥ c)", "relative_intensity": 2, "raman_active": false, "kinetic_energy": "F 91%"}, {"frequency_cm-1": 383, "symmetry": "A1g", "relative_intensity": null, "raman_active": true, "kinetic_energy": "F 94%"}, {"frequency_cm-1": 390, "symmetry": "B1g", "relative_intensity": null, "raman_active": true, "kinetic_energy": "F 90%", "motion": "bends BeF₄ groups"}, {"frequency_cm-1": 392, "symmetry": "Eg", "relative_intensity": null, "raman_active": true, "kinetic_energy": "F 81%, Li 17%"}, {"frequency_cm-1": 395, "symmetry": "B2u", "relative_intensity": null, "raman_active": false, "kinetic_energy": "F 65%, Li 35%"}, {"frequency_cm-1": 406, "symmetry": "Eg", "relative_intensity": null, "raman_active": true, "kinetic_energy": "F 70%, Li 25%"}, {"frequency_cm-1": 412, "symmetry": "A2u (∥ c)", "relative_intensity": 17, "raman_active": false, "kinetic_energy": "Li 58%, F 40%"}, {"frequency_cm-1": 416, "symmetry": "B1g", "relative_intensity": null, "raman_active": true, "kinetic_energy": "F 91%"}, {"frequency_cm-1": 425, "symmetry": "B1u", "relative_intensity": null, "raman_active": false, "kinetic_energy": "F 99%"}, {"frequency_cm-1": 427, "symmetry": "A2u (∥ c)", "relative_intensity": 38, "raman_active": false, "kinetic_energy": "F 82%", "motion": "stretches Zr–F"}, {"frequency_cm-1": 435, "symmetry": "Eu (⊥ c)", "relative_intensity": 100, "raman_active": false, "kinetic_energy": "F 79%", "motion": "stretches Zr–F"}, {"frequency_cm-1": 436, "symmetry": "B1g", "relative_intensity": null, "raman_active": true, "kinetic_energy": "F 65%, Li 33%"}, {"frequency_cm-1": 439, "symmetry": "A1u", "relative_intensity": null, "raman_active": false, "kinetic_energy": "F 99%"}, {"frequency_cm-1": 448, "symmetry": "B2u", "relative_intensity": null, "raman_active": false, "kinetic_energy": "Li 53%, F 47%"}, {"frequency_cm-1": 453, "symmetry": "Eg", "relative_intensity": null, "raman_active": true, "kinetic_energy": "F 83%", "motion": "stretches Zr–F"}, {"frequency_cm-1": 466, "symmetry": "A2u (∥ c)", "relative_intensity": 4, "raman_active": false, "kinetic_energy": "F 85%", "motion": "stretches Zr–F"}, {"frequency_cm-1": 474, "symmetry": "A1g", "relative_intensity": null, "raman_active": true, "kinetic_energy": "Li 55%, F 45%"}, {"frequency_cm-1": 477, "symmetry": "Eu (⊥ c)", "relative_intensity": 2, "raman_active": false, "kinetic_energy": "Li 61%, F 22%, Zr 17%"}, {"frequency_cm-1": 484, "symmetry": "Eg", "relative_intensity": null, "raman_active": true, "kinetic_energy": "F 45%, Li 44%"}, {"frequency_cm-1": 512, "symmetry": "B2u", "relative_intensity": null, "raman_active": false, "kinetic_energy": "F 90%", "motion": "stretches Zr–F"}, {"frequency_cm-1": 531, "symmetry": "B1g", "relative_intensity": null, "raman_active": true, "kinetic_energy": "F 51%, Li 26%, Zr 21%", "motion": "stretches Zr–F"}, {"frequency_cm-1": 536, "symmetry": "A1g", "relative_intensity": null, "raman_active": true, "kinetic_energy": "F 93%", "motion": "stretches Zr–F"}, {"frequency_cm-1": 549, "symmetry": "A1g", "relative_intensity": null, "raman_active": true, "kinetic_energy": "F 98%", "motion": "stretches Be–F symmetrically"}, {"frequency_cm-1": 556, "symmetry": "B2u", "relative_intensity": null, "raman_active": false, "kinetic_energy": "F 89%", "motion": "stretches Be–F symmetrically"}, {"frequency_cm-1": 656, "symmetry": "A2g", "relative_intensity": null, "raman_active": false, "kinetic_energy": "Li 76%, F 24%"}, {"frequency_cm-1": 656, "symmetry": "B2g", "relative_intensity": null, "raman_active": true, "kinetic_energy": "Li 76%, F 24%"}, {"frequency_cm-1": 657, "symmetry": "Eg", "relative_intensity": null, "raman_active": true, "kinetic_energy": "Li 95%"}, {"frequency_cm-1": 659, "symmetry": "Eu (⊥ c)", "relative_intensity": 47, "raman_active": false, "kinetic_energy": "Li 76%, F 24%"}, {"frequency_cm-1": 678, "symmetry": "A2u (∥ c)", "relative_intensity": 13, "raman_active": false, "kinetic_energy": "Li 94%"}, {"frequency_cm-1": 711, "symmetry": "B2u", "relative_intensity": null, "raman_active": false, "kinetic_energy": "Li 87%"}, {"frequency_cm-1": 779, "symmetry": "Eu (⊥ c)", "relative_intensity": 77, "raman_active": false, "kinetic_energy": "Be 82%", "motion": "stretches Be–F antisymmetrically"}, {"frequency_cm-1": 787, "symmetry": "A2u (∥ c)", "relative_intensity": 35, "raman_active": false, "kinetic_energy": "Be 84%", "motion": "stretches Be–F antisymmetrically"}, {"frequency_cm-1": 803, "symmetry": "Eg", "relative_intensity": null, "raman_active": true, "kinetic_energy": "Be 79%, F 17%", "motion": "stretches Be–F antisymmetrically"}, {"frequency_cm-1": 848, "symmetry": "B1g", "relative_intensity": null, "raman_active": true, "kinetic_energy": "Be 76%, F 19%", "motion": "stretches Be–F antisymmetrically"}]}}, "structure": {"origin_choice": 2, "cell": {"a": 6.542, "c": 18.397}, "sites": [["Li", "8e", 0, 0.25, 0.103], ["Li", "16f", 0.2352, 0, 0], ["Be", "4a", 0, 0.75, 0.125], ["Zr", "4b", 0, 0.25, 0.375], ["F", "16h", 0, 0.0197, 0.2901], ["F", "16h", 0, 0.0365, 0.5772], ["F", "16h", 0, 0.0572, 0.9255]], "relaxed_in": "r²SCAN", "starting_structure": "a measured one from the Crystallography Open Database"}, "ground_state": {"method": "r²SCAN", "program": "dft", "energy_above_hull_meV_per_atom": 10, "magnetic_order": "none"}, "notes_on_the_results": {"notes": ["The second strongest line, at 208 cm⁻¹, is 96% as strong as the strongest, so a small error could make them change places. No line or strength counts as a value, since the structure is unstable.", "The Born charges, as means over directions and each element's atoms, are 1.08 for Li, 1.81 for Be, 4.39 for Zr and −1.05 for F. A line's dipole needn't follow from the mean Born charges, since their principal values run from −1.67 to −0.75 for F.", "An imaginary frequency means that in r²SCAN the crystal would distort along that vibration. Moving the atoms along the vibration at 88i cm⁻¹ would lower the space group to I4_122.", "The polar mode at 33 cm⁻¹ is so soft that a small error in the forces would move it far."]}, "run_times": {"this_property": ["r²SCAN DFPT Γ-point phonons, permittivity and Born charges with their ground state (40 atoms, 32 k-points): 15 min on 16 vCPUs (Intel Xeon)."]}}